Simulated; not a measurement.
{"formula": "HgPdBr6", "space_group": "C2/m", "property": "refractive index and optical absorption", "method": {"name": "r²SCAN+rVV10 by independent particles, moved to HSE06's gap, without excitons, local fields, phonons or spin–orbit coupling", "program": "dft", "known_error": "In our tests on 54 crystals with direct gaps over 1.2 eV, it missed the refractive index measured below the gap by 3% on average, while Abbe numbers were about a quarter too high, and absorption near the edge was often only half the measured."}, "notes": ["The onsets share the error of HSE06's gap. In our tests on nine compounds of Pd, Pt or Ir without moments, none an oxide, fluoride or chloride, HSE06 missed the measured gap by 0.3 eV on average, either way.", "Coordinates of k are in the reciprocal axes of the conventional cell."], "caution": "Some of these results are doubtful; see the notes after them.", "structure": {"cell": {"a": 6.727, "b": 10.723, "c": 6.593, "beta": 109.99}, "sites": [["Hg", "2a", 0, 0, 0], ["Pd", "2d", 0, 0.5, 0.5], ["Br", "4i", 0.2689, 0, 0.7255], ["Br", "8j", 0.2226, 0.3345, 0.7347]], "relaxed_in": "r²SCAN+rVV10", "starting_structure": "a calculated one from the Alexandria database"}, "values": {"refractive_index_at_long_wavelengths": 3.0, "electronic_permittivity": 8.99, "refractive_index_at_589_nm": 3.07, "refractive_index_at_589_nm_by_polarisation": {"along b": 2.27, "at 44° from a": 2.51, "at 24° from c": 4.34}, "birefringence_at_long_wavelengths": 0.349, "birefringence_at_589_nm": 2.067, "abbe_number": null, "onset_of_direct_absorption_at_1_per_μm_eV": 1.48, "onset_above_band_gap_eV": 0.35, "onset_of_direct_absorption_at_10_per_μm_eV": 1.7, "direct_absorption_at_589_nm_per_μm": 48, "efficiency_of_an_ideal_solar_cell_0.5_μm_thick_by_direct_absorption_percent": 23.2}, "ground_state": {"method": "r²SCAN+rVV10", "program": "dft", "energy_above_hull_meV_per_atom": 55, "magnetic_order": "none"}, "notes_on_the_results": {"notes": ["Every transition is moved up by 0.71 eV, which makes the least direct gap 1.32 eV, as in HSE06. The band gap in HSE06 is 1.13 eV, and without phonons nothing is absorbed between the two.", "The transition across r²SCAN+rVV10's least direct gap, at a point near k = (0.32, 0, −0.31), is forbidden or nearly so: its Kane energy 2|p|²/m is under 0.01 eV. The first transition at that point whose mean Kane energy is 1 eV or more lies 1.79 eV higher.", "The polarisations' onsets lie close together: their spread, from where one reaches 1 per μm to where all do, is 0.05 eV.", "Up to 8 eV, the mean ε₂, smoothed by 0.1 eV, has peaks of 15 at 2.0 eV and 6.2 at 3.6 eV.", "Light of 589 nm lies above the direct gap, so the index there is the real part of a complex one, which we haven't tested and which can change fast with the wavelength. The mean index doesn't rise from 656 nm to 486, where it is 4.06 and 2.68, so it has no Abbe number.", "Sunlight (AM1.5G) offers 43.4 mA/cm² above the band gap of 1.13 eV, of which a film 500 nm thick on a mirror, with no reflection at its front, absorbs 30.5 by direct transitions. With only the radiative loss of a perfect absorber with that gap, a film's efficiency would be 23.2%. That is as uncertain as the absorption near the edge.", "The shift exceeds the gap that it corrects, so the strength of the absorption near the edge is uncertain. Local fields would lower the index and the absorption most for light polarised perpendicular to its layers. In our tests on four layered semiconductors, that index less the one within the layers was 0.2 to 0.6 too high, so a large birefringence may be half the real one, and a small one many times too small or of the wrong sign. If p, d or f levels of Hg form a band edge, spin–orbit coupling mixes them, which can brighten a weak or forbidden transition, though not one that parity forbids.", "Spin–orbit coupling, which is left out, narrows the least direct gap by 0.10 eV, and may move the onsets by as much.", "The remaining notes are on the crystal's structure and ground state.", "In our tests on compounds of Rh, Ir, Pd, Pt or Au with oxygen or a halogen, so narrow a gap in r²SCAN+rVV10 was typically 45 to 65% narrower than HSE06's, which may itself be too wide."]}, "run_times": {"this_property": ["HSE06 single point with band energies (8 atoms, 64 k-points, bands at 6 k-points): 32 s on 16 vCPUs (Intel Xeon).", "r²SCAN+rVV10 single point with independent-particle optics (8 atoms, 160 k-points, 80-point k-mesh for the optics, 86 bands, k·p interpolation between the k-points): 60 s on 4 vCPUs (Intel Xeon).", "r²SCAN+rVV10 single point with independent-particle optics (8 atoms, 160 k-points, 1 k-point for the optics, 18 empty bands): 34 s on 4 vCPUs (Intel Xeon).", "Together these used 15 vCPU-minutes."]}}